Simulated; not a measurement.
{"property": "capture of carriers at a defect's level", "host": "monoclinic HfO₂", "formula": "HfO2", "space_group": "P2_1/c", "defect": "Mg on a site of Hf next to Ti on a site of Hf", "symbol": "Mg_Hf–Ti_Hf", "level": "(0/-1)", "method": "Every value is calculated by DFT, and not measured, in our plane-wave PAW DFT code. Each is under its method's name: the screened hybrid HSE06; DD-r²SCAN, which is r²SCAN with a share of 1/ε∞ = 0.22 of unscreened exact exchange; the middle-range hybrid HISS; or plain r²SCAN, whose gap is too narrow. The cell has 144 sites, on r²SCAN's lattice, with one mean-value k-point and smooth cutoffs centred on 510 eV (HSE06 and HISS) and 540 eV (DD-r²SCAN and r²SCAN). Each charge's start came from a search of many sites, shapes and spins in r²SCAN and HSE06, on an earlier build. HSE06 relaxed those starts. To find two states that a downhill path joins, one charge's structure is then given the other charge and relaxed. Each method relaxed both states at those spins, and followed each along the line through the minima, with closed shells kept unpolarised. Lower electronic states were searched for at both minima's structures, and not at the other points. The points take a looser SCF tolerance than the default, which moved a test's energy by under 0.2 meV. Where the carrier leaves its orbital on the defect, the difference of the two curves is extended as a straight line. Levels have Kumagai and Oba's correction (Phys. Rev. B 89, 195205), and count from that method's own band edges. The ions beyond the cell are added, as a second vibration that a point charge displaces, to the relaxation energies, Huang–Rhys factors, light, barriers and cross-sections. Cross-sections follow Alkauskas, Yan and Van de Walle (Phys. Rev. B 90, 075202), on each method's anharmonic curves. All take HSE06's electron–phonon coupling with the bands within 26 meV of the edge, uncorrected for the cell's charge, and a point charge's Sommerfeld factor at HSE06's harmonic mean mass. That analysis is by our own code. There is no spin–orbit coupling, dispersion term, vibrational entropy or narrowing of the gap by vibrations.", "lab_check": {"result": "This kind missed most of the marks that were set before it was compared with measurements. Only its levels passed. The figures are HSE06's, mostly for Si, Ge and GaN, and no gate oxide or silicon nitride was checked.", "levels": "Passed in HSE06 and DD-r²SCAN, and missed in the other two. 55 of 57 were found, and missed by 0.13 eV on average (10% of the gap), and by up to 0.67. DD-r²SCAN's missed by 0.13, HISS's by 0.18 and r²SCAN's by 0.28. Differences within a host missed by 0.14 eV, which is 90% of their mean size, though those over 0.2 eV had the right sign in 93% of pairs. The only three in oxides (Ga₂O₃ and ZnO) were all about 0.4 eV too shallow (34 to 71% of their depth). HSE06's gaps of GaN and AlN are 8% too narrow, and the other hybrids' 5 to 16% too wide. Oxides' gaps may be further off.", "relaxation_energies": "Missed. 20 were too large by 0.17 eV on average (53% of the measured mean), as an offset and not a factor, and the other hybrids' were larger still. In GaN about 0.07 eV of that comes from how the measured ones are defined. Changes within a host were good to 28%, and those over 0.1 eV had the right sign in 96% of pairs. Ten phonon energies were 37% too low, largely as they leave out the ions beyond the cell.", "light": "Missed. All 16 energies were too low, by 0.45 eV on average (17%; DD-r²SCAN's missed by 12% and HISS's by 11%) and by up to 1.3 in ZnO, though changes over 0.2 eV within a host all had the right sign. Ten widths in GaN were within 11% on average, but their order was unreliable.", "cross_sections": "Missed badly. 30 of 44 got a value. The 16 that release under three times their relaxation energy were off by a median factor of 10, and by up to 10⁵. The other 14 were off by a median factor of about 6,000, and by up to 10¹⁰ or more, nearly all too low, as were all 7 at attractive centres.", "barriers": "Missed. The cross-sections' own had a value for only 11, which missed by 0.02 eV on average, or as much as their size. Of the 16 classical barriers on the curves, 8 were under 0.1 eV, and the rest were 0.12 to 2.3 eV. So a high barrier or a small cross-section here doesn't show that the real capture is slow."}, "known_error": "A random sample, of 69 levels of 25 defects, was repeated in HSE06 in a cell about twice as large, at one k-point. In gaps over 2 eV the levels moved by 0.3% of the gap on average, the relaxation energies by 1.5% of their mean and the barriers by 5% of theirs. In narrower gaps those were 1.3%, 7% and 27%, the last mostly in a few cases. Cross-sections typically moved under twofold, but at worst by over 10⁵ (in Ge). By the later, fuller set of those repeats, about one in nine distances between the minima, and one in seven Huang–Rhys factors, moved by 10% or more. Searching 26 crossings in all coordinates changed their barriers by about 20% of their mean, and lowered 5 by over 0.1 eV. In a small cell, VASP's HSE06 repeated 172 sums of the two relaxation energies to 0.3% of their mean in the wider gaps, and to 0.5% in the narrower. In one more it ended in another electronic state, and was 55% higher. A barrier that rests on an extended curve is rough. Searching 61 defects again, with three times the random moves, found a lower state at 7 of their 183 stable charges (4%).", "definitions": "Q is the mass-weighted distance along the straight line from the higher charge's minimum (x = 0) to the lower's (x = 1). A charge's relaxation energy is its energy at the other's structure above its own minimum. Its phonon energy is from the cell's curvature along Q about that minimum, and its Huang–Rhys factor counts the phonons in its relaxation. A barrier on the curves is the least classical energy at which the two states meet, with the carrier at its band's edge. Tunnelling or a crossing off the line can make a real activation energy far lower, and a repulsive centre's field adds to it. Marcus's is (released − λ)²/4λ, for the mean relaxation energy λ, where the two are within twofold. A capture is inverted if it releases more than the final charge's relaxation energy. Light's energies are vertical ones, between the level and that band's edge. They're given where they lie in the gap and both charges keep the carrier on the defect, and don't show that it glows. A width is at half height, for a Gaussian. It takes one vibration along the line for all those in the cell, and so is narrower than they would give wherever soft and stiff ones both take part. A cross-section is for direct capture by many phonons alone, into one final structure, and is the coefficient over √(3kT/m), with the density-of-states mass. It leaves out capture through excited or hydrogen-like states, other vibrations, Auger capture and light, so a real one can be far larger. The carrier is taken to be in its band, though many oxides trap holes by themselves. A host's atom between the sites, with an empty site beside it, has sometimes just swung aside by about 1 Å, with its bonds whole. A small v is a vacancy.", "notes_with_values_in_HSE06_unless_they_name_another_method": ["In this host HSE06 traps a hole with no defect, about 0.11 eV from its band's edge. So a defect binds one only by as much as its level is deeper than that.", "Some of these results are doubtful; see the notes after them."], "band_gap_eV": {"HSE06": 5.72, "DD-r²SCAN": 6.58, "HISS": 6.58, "r²SCAN": 4.59}, "level_above_valence_band_eV": {"HSE06": 0.57, "DD-r²SCAN": 1.08, "HISS": 1.16}, "distance_between_the_minima_u½Å": {"HSE06": 3.53, "DD-r²SCAN": 3.7, "HISS": 3.82}, "longest_move_of_an_atom_Å": {"HSE06": 0.17, "DD-r²SCAN": 0.17, "HISS": 0.18}, "part_of_each_relaxation_energy_from_ions_beyond_the_cell_eV": 0.28, "states": [{"charge": 0, "net_spin_μB": 0, "structure_in_HSE06": "One Mg lies on a 7-fold site of Hf, with 7 O at 2.06 to 2.50 Å. One Ti lies on a 7-fold site of Hf, with 7 O at 1.78 to 2.47 Å. Those two atoms are 3.66 Å apart.", "relaxation_is_a_rough_one_from_an_extended_curve_in": "HSE06, DD-r²SCAN and HISS", "relaxation_energy_eV": {"HSE06": 1.06, "DD-r²SCAN": 1.21, "HISS": 1.43}, "phonon_energy_meV": {"HSE06": 24, "DD-r²SCAN": 25, "HISS": 26}, "Huang_Rhys_factor": {"HSE06": 36.0, "DD-r²SCAN": 40.0, "HISS": 48.0}}, {"charge": -1, "net_spin_μB": 1, "structure_in_HSE06": "One Mg lies on a 7-fold site of Hf, with 7 O at 2.09 to 2.55 Å. One Ti lies on a 7-fold site of Hf, with 7 O at 1.77 to 2.40 Å. Those two atoms are 3.67 Å apart.", "relaxation_energy_eV": {"HISS": 1.39}, "phonon_energy_meV": {"HSE06": 26, "DD-r²SCAN": 27, "HISS": 28}, "Huang_Rhys_factor": {"HSE06": 33.0, "DD-r²SCAN": 38.0, "HISS": 43.0}}], "electron_capture": {"reaction": "Mg_Hf–Ti_Hf(0) + e⁻ → Mg_Hf–Ti_Hf(-1)", "centre": "neutral", "energy_released_eV": {"HSE06": 5.15, "DD-r²SCAN": 5.5, "HISS": 5.42}, "barrier_rests_on_an_extended_curve_in": "HSE06, DD-r²SCAN and HISS", "barrier_on_the_curves_eV": {"HSE06": "over 2.5", "DD-r²SCAN": "over 2.5", "HISS": "over 2.5"}, "Marcus's_barrier_eV": {"HSE06": "over 2.5", "DD-r²SCAN": "over 2.5", "HISS": "over 2.5"}, "emitted_light_eV": {"HSE06": 4.08, "DD-r²SCAN": 4.27, "HISS": 4.03}, "doubts_on_the_cross_section": "In HSE06 the capture releases over three times its relaxation energy, where one vibration gives far too little, and other routes usually take over. The coupling along the line is very weak, as it is where symmetry forbids it, so other vibrations, or a band just past the edge, may carry the capture. The coupling was taken at a minimum beyond the stretch over which the curves follow one orbital, so it may be another orbital's.", "direct_multiphonon_cross_section_at_300_K_cm²": {"HSE06": "under 1e-24", "DD-r²SCAN": "under 1e-24", "HISS": "under 1e-24"}, "in_HSE06": {"coupling_eV_per_u½Å": 0.003, "coupling_taken_at": "Mg_Hf–Ti_Hf(0)", "Sommerfeld_factor_at_300_K": 1.0}}, "hole_capture": {"reaction": "Mg_Hf–Ti_Hf(-1) + h⁺ → Mg_Hf–Ti_Hf(0)", "centre": "attractive", "energy_released_eV": {"HSE06": 0.57, "DD-r²SCAN": 1.08, "HISS": 1.16}, "barrier_rests_on_an_extended_curve_in": "HSE06, DD-r²SCAN and HISS", "barrier_on_the_curves_eV": {"HSE06": 0.06, "DD-r²SCAN": 0.0, "HISS": 0.01}, "Marcus's_barrier_eV": {"HSE06": 0.06, "DD-r²SCAN": 0.0, "HISS": 0.01}, "absorbed_light_that_frees_the_carrier_eV": {"HSE06": 1.64, "DD-r²SCAN": 2.31, "HISS": 2.55}, "doubts_on_the_cross_section": "The coupling was taken at a minimum beyond the stretch over which the curves follow one orbital, so it may be another orbital's. A value over 1.4e-14 cm² passes what s-wave scattering allows at 300 K, so it only shows that the capture is very fast.", "direct_multiphonon_cross_section_at_300_K_cm²": {"HSE06": 1.1e-13, "DD-r²SCAN": 1.1e-12, "HISS": 7e-13}, "its_range_among_the_hybrids_in_decades": 1.0, "in_HSE06": {"coupling_eV_per_u½Å": 0.041, "coupling_taken_at": "Mg_Hf–Ti_Hf(0)", "Sommerfeld_factor_at_300_K": 15.0, "coefficient_at_300_K_cm³_per_s": 7.1e-07, "cross_section_cm²": {"150 K": 1e-13, "450 K": 1.1e-13}, "its_activation_energy_near_300_K_eV": 0.0}}, "agreement_between_methods": {"the_level_lies": {"in the gap's lower half": "HSE06, DD-r²SCAN and HISS"}, "the_lower_barrier_on_the_curves_is": {"the hole's": "HSE06, DD-r²SCAN and HISS"}, "the_electron's_capture_is": {"inverted": "HSE06, DD-r²SCAN and HISS"}, "the_hole's_capture_is": {"not inverted": "HSE06, DD-r²SCAN and HISS"}, "range_of_λ_among_the_hybrids_as_percent_of_its_mean": 28}, "atoms_in_HSE06": {"orbital_that_takes_the_carrier": "By Löwdin's projections at x = 0.5 and one k-point, which can make like atoms differ, it has 66% on O9 (mostly p) and 7% on O13 (mostly p), and 6% on the half of the atoms that is furthest from the defect.", "bonds_and_near_distances_that_change_most_Å_from_0_to_-1": ["Hf2–O9 2.199 → 2.007", "Hf2–O17 2.148 → 2.319", "Hf1–O9 2.143 → 2.025", "Hf1–O14 2.173 → 2.275", "O9–Mg1 2.178 → 2.090", "Hf1–O12 2.057 → 2.143"], "columns": "atom | place at x = 0, in Å from the defect's middle | move to x = 1, in Å | moments at x = 0 and 1, in μB | Bader charges likewise", "nearest_atoms": ["Mg1 | -1.38 1.17 0.26 | 0.01 0.04 0.06 | 0.00 0.01 | 1.77 1.77", "Ti1 | 1.38 -1.17 -0.26 | 0.01 0.02 0.03 | 0.00 0.00 | 2.41 2.40", "O1 | 0.47 0.16 0.50 | -0.04 -0.01 -0.01 | 0.01 0.01 | -1.26 -1.25", "O2 | -0.14 -2.27 -0.50 | 0.00 0.00 0.01 | 0.00 0.00 | -1.29 -1.30", "O3 | 0.78 -0.57 -2.05 | 0.00 0.01 0.01 | 0.00 0.00 | -1.31 -1.31", "O4 | -2.06 -0.10 -1.21 | 0.00 0.01 0.01 | 0.00 0.00 | -1.45 -1.44", "O5 | -2.49 -0.17 1.44 | -0.02 -0.02 0.01 | -0.01 0.00 | -1.44 -1.43", "O6 | 2.14 -2.58 1.14 | -0.01 0.01 0.00 | 0.00 0.00 | -1.39 -1.39", "O7 | -0.18 2.79 -0.47 | 0.04 -0.04 -0.08 | 0.80 0.79 | -0.84 -0.86", "O8 | 3.02 -0.10 -1.16 | 0.00 -0.01 0.01 | 0.00 0.00 | -1.39 -1.39", "O9 | -0.55 2.05 2.07 | -0.02 0.04 -0.04 | -0.79 0.04 | -0.85 -1.38", "O10 | -2.94 2.54 1.27 | -0.06 -0.03 -0.04 | 0.00 0.00 | -1.43 -1.44", "O11 | 2.61 -2.76 -1.44 | 0.01 -0.01 0.00 | 0.00 0.00 | -1.39 -1.39", "O12 | 2.77 -0.11 1.49 | -0.07 0.02 -0.01 | 0.00 0.00 | -1.38 -1.39", "Hf1 | 1.22 0.89 2.40 | -0.15 0.08 -0.02 | -0.01 0.00 | 2.75 2.77", "O13 | -0.13 -0.44 3.13 | 0.01 -0.07 0.01 | -0.05 0.00 | -1.34 -1.36", "Hf2 | -1.90 3.60 2.84 | 0.11 -0.10 -0.06 | -0.01 0.00 | 2.77 2.76", "O14 | 2.23 -0.11 4.05 | -0.02 0.02 0.00 | 0.00 0.00 | -1.41 -1.41", "O15 | -0.10 4.59 3.08 | 0.00 0.07 0.05 | -0.03 0.00 | -1.35 -1.36", "O16 | -1.06 2.84 4.66 | 0.01 0.02 0.04 | -0.03 0.00 | -1.35 -1.36", "O17 | -2.89 5.09 4.03 | -0.01 0.01 0.00 | 0.00 0.00 | -1.41 -1.41"]}, "curves_in_HSE06": {"columns": "x | Q in u½Å | the cell's energy in eV above its own minimum, of Mg_Hf–Ti_Hf(0) | of Mg_Hf–Ti_Hf(-1). Brackets mark a point that the curve leaves out, as one charge's electrons are changing their state there or before it, and a dash one that wasn't obtained.", "points": ["-1.65 | -5.84 | 2.614 | (4.473)", "-0.82 | -2.88 | 0.607 | (2.051)", "-0.41 | -1.45 | 0.150 | (1.335)", "0.00 | 0.00 | 0.000 | (0.784)", "0.25 | 0.88 | 0.053 | 0.488", "0.50 | 1.76 | 0.202 | 0.234", "0.75 | 2.65 | (0.396) | 0.062", "1.00 | 3.53 | (0.440) | 0.000", "1.38 | 4.87 | (0.592) | 0.161", "1.73 | 6.09 | (1.031) | 0.622", "2.07 | 7.29 | (1.808) | 1.423", "2.41 | 8.49 | (2.988) | 2.628"]}, "host_crystal": {"primitive_cell_Å": ["5.1136 0.0000 -0.0068", "0.0000 5.1816 0.0000", "-0.8647 0.0000 5.2237"], "supercell_matrix": [[-1, 2, -1], [1, 2, 1], [2, -1, -1]], "nearest_image_Å": 12.4, "means_over_directions_in_r²SCAN": {"optical_permittivity": 4.55, "static_permittivity": 17.6, "mean_longitudinal_optical_phonon_meV": 83}, "masses_of_one_band_and_valley_in_HSE06": {"electron": {"density_of_states": 1.6, "harmonic_mean": 1.3}, "hole": {"density_of_states": 3.1, "harmonic_mean": 2.7}}}, "notes_on_the_results": {"notes_with_values_in_HSE06_unless_they_name_another_method": ["This Mg_Hf–Ti_Hf(0) lies 1.19 eV above the lowest that was found at that charge, and so is metastable. The level between the two charges' lowest states is at 1.76 eV from the valence band's edge.", "Mg_Hf–Ti_Hf(0) has opposed moments, and may be a broken-symmetry stand-in for its true spin state.", "Mg_Hf–Ti_Hf(-1) is never the lowest charge (a negative U), by at least 0.36 eV: 0 and -2 are equal at 1.40 eV from the valence band's edge.", "In HSE06, DD-r²SCAN and HISS Mg_Hf–Ti_Hf(-1) changes its electronic state on the way to the conduction band, probably as its remaining hole hops to the carrier's atom. Its curve is extended from before that change.", "In r²SCAN a carrier spread over the cell on relaxing, so there are no values."]}, "run_times": ["HSE06 relaxation and search for lower electronic states in our DFT code, 4 runs (144 atoms): 44 to 96 s each on one H100.", "HSE06 in our DFT code: both charges' relaxations, the points of both curves, and the searches for lower electronic states (144 atoms): 351 s on one H100.", "HSE06 relaxation of the perfect supercell, and band edges in the primitive cell, in our DFT code (144 atoms): 19 s on one H200.", "HSE06 electron–phonon couplings with the band edges in our DFT code (144 atoms): 129 s on one H100.", "DD-r²SCAN in our DFT code: both charges' relaxations, the points of both curves, and the searches for lower electronic states (144 atoms): 474 s on one H100.", "DD-r²SCAN relaxation of the perfect supercell, and band edges in the primitive cell, in our DFT code (144 atoms): 17 s on one H200.", "HISS in our DFT code: both charges' relaxations, the points of both curves, and the searches for lower electronic states (144 atoms): 515 s on one H100.", "HISS relaxation of the perfect supercell, and band edges in the primitive cell, in our DFT code (144 atoms): 49 s on one H200.", "r²SCAN in our DFT code: both charges' relaxations, the points of both curves, and the searches for lower electronic states (144 atoms): 1,846 s on 32 vCPUs (AMD EPYC 9755).", "r²SCAN relaxation of the perfect supercell, and band edges in the primitive cell, in our DFT code (144 atoms): 20 s on 32 vCPUs (AMD EPYC)."]}